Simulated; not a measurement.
{"property": "formation energy and charge levels of a defect in a 2D semiconductor or insulator", "host": "monolayer TiS₃ (ZrSe₃ type)", "formula": "TiS3", "defect": "Te on an outer site of S", "symbol": "Te_S", "series": ["Atoms on an outer site of S, in monolayer TiS₃, with what is put in changing", "Monolayers with Te on the site of an anion, with the host changing"], "method": "Plane-wave PAW DFT in our DFT code, on a free-standing monolayer that repeats only in its plane, with no symmetry and no vibrations. r²SCAN+rVV10 made 74 rough relaxations in a cell of 64 sites at one k-point, from different sites, remade bonds, random moves and net spins, and from the lowest neutral shapes among 120 relaxations in a learned potential. The search had no starts from the learned potential PET-MAD. In 3,051 other cases its starts gave a neutral form over 0.1 eV (4% of a typical gap) below the other first starts' in 1.0%, and such a form of another defect in 2.4%. That test covered only neutral states. r²SCAN+rVV10 relaxed the lowest few at each charge in the main cell of 192 sites at Γ, and HSE06, which has no dispersion here, relaxed the lowest few of those, and each charge's shape at the next. r²SCAN+rVV10 also tried HSE06's lowest. rev-vdW-DF2 relaxed only r²SCAN+rVV10's lowest, or failing that HSE06's. Each of these three functionals has its own lattice, which is held. Forces were brought under 0.025 eV/Å. The charges from −2 to +2 were tried. The screened hybrid is a single point on HSE06's structure. It is r²SCAN with a share of exact exchange that follows the sheet's calculated screening, from 8% at short range to 100% at long range. Spin–orbit coupling is only in the values that name it, which are single points with any moment along the normal. Each listed charge's lowest state in the main cell was tested by our DFT code's search for lower electronic states. A charged cell is corrected to a lone defect by our own form of the dielectric-slab correction (after Komsa and others, Phys. Rev. X 4, 031044), with r²SCAN+rVV10's static polarisabilities and the far atoms' potentials.", "lab_check_and_known_error": "This kind missed its lab check for levels, sites and ionisation energies, and passed it for the type of doping. The levels were measured by tunnelling in Mo and W dichalcogenides on substrates, while these sheets are free, and are themselves uncertain by 0.1 to 0.35 eV. With spin–orbit shifts added, HSE06's one-electron levels missed 21 measured depths by 0.30 eV on average (14% of the gap, against a mark of 10%), mostly by being shallower, and ordered 87% of clearly different pairs rightly. Its charge transition levels missed 12 by 0.29 eV (15%), the screened hybrid's by 0.27 (14%), and both ordered only 55% rightly. HSE06 had the measured type of doping in 24 of 26 cases, and the site, shape or spin in 10 of 14, some of them measured on thicker crystals, and two hosts' ionisation energies missed by 3% on average. Before doubtful measurements were set aside those were 25 of 29, 10 of 15 and, for three hosts, 6%. No formation energy was checked against a measurement. In r²SCAN+rVV10, and mostly in Mo and W dichalcogenides, a cell about twice as large moved formation energies and levels by 0.02 eV on average (under 1% of the mean energy or gap), though a shallow carrier's can move by 0.2. In that functional VASP repeated 49 formation energies to 0.02 eV on average (0.7% of their mean size), and 99 levels to under 0.01 eV (0.3% of the gap). In 59 cases from across this kind, a search with three times the starts found an HSE06 state that was over 0.1 eV lower (4% of a typical gap) at 10 of 195 charges, by up to 0.85 eV, though at none in a Mo or W dichalcogenide.", "definitions": "A defect counts as named while its guests stay near their sites and no other atom leaves its own by most of a bond. Other defects of the same atoms, such as swaps, weren't searched in full. Charge transition levels are thermodynamic, between the lowest shapes and spins found at each charge, and include the weakly screened energy of charging a sheet in vacuum. Of the band gaps, only the screened hybrid's and G₀W₀'s have that energy too, so a level just beyond another method's edge (a negative depth) can be inside a free sheet's gap. The screened hybrid's depths can be a few tenths of an eV too large, as its gap is mostly wider than G₀W₀'s and lacks spin–orbit coupling. A substrate or a dielectric would narrow the gap, and make donors and acceptors shallower. A carrier spreads over the cell if its mean weight on the outer half of the atoms is over 60% of that on all. A charge that is only such a carrier isn't counted, and a method that doesn't hold a charge has no value for its levels. A defect that is positive at mid-gap acts as a donor, and one that is negative as an acceptor, while a neutral one may still be a deep trap. There two charges are given where a level lies within 0.1 eV, and a neutral defect's spread carrier counts as given up. The screening length is 2π times the in-plane polarisability. One-electron levels are Kohn–Sham eigenvalues above that method's valence band, aligned by the far atoms with no charge correction. They're among the ten bands on either side of the last filled one, less those that spread over the cell. Without spin or spin–orbit coupling each holds two electrons. HSE06's solid reservoirs have r²SCAN+rVV10's cells, which are scaled to its own minimum unless they hold layers, chains or molecules. In a limit that is rich in one of the host's elements, the monolayer sets the other's, and no further compound is considered. A method in which the monolayer is unstable against its elements has no such limits. Heights count from the bent sheet, and nearest atoms are in Å from the defect's middle, with z along the normal. Moments are Hirshfeld's. A small v is a vacancy.", "notes": ["Te_S(+2) fits the model of its charge poorly, so its correction is less sure.", "Te_S(+1) is counted, in r²SCAN+rVV10 and the runs that start from it, with another shape. There: One Te lies 2.09 Å outwards and 0.21 Å sideways from a site of S, with 1 S at 2.34 Å. From it, that site's other neighbours are 2 Ti at 4.30 Å.", "At the charge -1, r²SCAN+rVV10 didn't hold a further electron at the defect.", "At the charge -2, r²SCAN+rVV10 didn't hold a further electron at the defect."], "host_values": {"lattice_constants_Å": {"HSE06": [3.395, 5.007], "r²SCAN+rVV10": [3.401, 5.007], "rev-vdW-DF2": [3.396, 4.993]}, "bonds_in_HSE06_Å": {"S–S": [2.03], "Ti–S": [2.44, 2.47, 2.66]}, "band_gap_eV": {"HSE06": 1.09, "screened hybrid": 1.51, "r²SCAN+rVV10": 0.52, "rev-vdW-DF2": 0.3, "r²SCAN+rVV10 with spin–orbit coupling": 0.52, "G₀W₀ from r²SCAN, on HSE06's structure": 1.37}, "valence_band_from_the_vacuum_eV": {"HSE06": -5.76, "screened hybrid": -6.03, "r²SCAN+rVV10": -5.59, "rev-vdW-DF2": -5.58, "r²SCAN+rVV10 with spin–orbit coupling": -5.59}, "static_screening_length_in_r²SCAN+rVV10_Å": 69.6, "formation_energy_eV_per_formula_unit": {"HSE06": -4.48, "r²SCAN+rVV10": -4.47, "rev-vdW-DF2": -4.16}}, "formation_energy_when_neutral_eV": {"from solid Te (P3_121) and α-S": {"HSE06": 0.77, "r²SCAN+rVV10": 0.8, "rev-vdW-DF2": 0.78}, "on the two limits": "They are lower bounds, since a guest's own compounds with the host's elements may form first, which can raise them by several eV.", "Ti-rich, with Te from solid Te (P3_121)": {"HSE06": -0.73, "r²SCAN+rVV10": -0.69, "rev-vdW-DF2": -0.61}, "S-rich, with Te from solid Te (P3_121)": {"HSE06": 0.77, "r²SCAN+rVV10": 0.8, "rev-vdW-DF2": 0.78}}, "charge_with_the_Fermi_level_at_mid_gap": {"HSE06": "0", "screened hybrid": "0", "r²SCAN+rVV10": "0", "rev-vdW-DF2": "0"}, "charges_stable_within_the_gap": {"HSE06": [0], "screened hybrid": [0]}, "charge_transition_levels": [{"transition": "(+2/+1)", "caution": "Some of these results are doubtful; see the notes after them.", "from_the_vacuum_eV": {"HSE06": -6.14, "screened hybrid": -6.25, "r²SCAN+rVV10": -6.24, "rev-vdW-DF2": -6.25, "r²SCAN+rVV10 with spin–orbit coupling": -6.28}, "above_the_valence_band_eV": {"HSE06": -0.38, "screened hybrid": -0.22, "r²SCAN+rVV10": -0.65, "rev-vdW-DF2": -0.68, "r²SCAN+rVV10 with spin–orbit coupling": -0.7}, "below_the_conduction_band_eV": {"HSE06": 1.47, "screened hybrid": 1.72, "r²SCAN+rVV10": 1.17, "rev-vdW-DF2": 0.97, "r²SCAN+rVV10 with spin–orbit coupling": 1.22}, "notes_on_the_results": {"caution": ["At the charge +1, r²SCAN+rVV10 has another shape or spin than HSE06, and rev-vdW-DF2 starts from that. At the charge +1 the carrier is lower when spread over the cell in HSE06 and r²SCAN+rVV10, where a higher state that holds it is counted."]}}, {"transition": "(+1/0)", "caution": "Some of these results are doubtful; see the notes after them.", "from_the_vacuum_eV": {"HSE06": -6.06, "screened hybrid": -6.12, "r²SCAN+rVV10": -6.24, "rev-vdW-DF2": -6.4, "r²SCAN+rVV10 with spin–orbit coupling": -6.18}, "above_the_valence_band_eV": {"HSE06": -0.3, "screened hybrid": -0.1, "r²SCAN+rVV10": -0.65, "rev-vdW-DF2": -0.83, "r²SCAN+rVV10 with spin–orbit coupling": -0.59}, "below_the_conduction_band_eV": {"HSE06": 1.39, "screened hybrid": 1.6, "r²SCAN+rVV10": 1.17, "rev-vdW-DF2": 1.12, "r²SCAN+rVV10 with spin–orbit coupling": 1.11}, "notes_on_the_results": {"caution": ["At the charge +1, r²SCAN+rVV10 has another shape or spin than HSE06, and rev-vdW-DF2 starts from that. At the charge +1 the carrier is lower when spread over the cell in HSE06 and r²SCAN+rVV10, where a higher state that holds it is counted."]}}], "agreement_of_the_methods": "HSE06, r²SCAN+rVV10 and rev-vdW-DF2 agree on the sign of the formation energy from the elements, and span 0.03 eV, or 4% of the largest. HSE06, screened hybrid, r²SCAN+rVV10 and rev-vdW-DF2 agree on its charge at mid-gap. From the vacuum, the 4 functionals' (+2/+1) levels span 0.11 eV, or 10% of HSE06's gap. From the vacuum, the 4 functionals' (+1/0) levels span 0.34 eV, or 31% of HSE06's gap.", "states": [{"charge": 2, "method": "HSE06", "net_spin_μB": 0, "structure": "One Te lies 1.86 Å outwards and 0.89 Å sideways from a site of S, with 2 S at 2.39 and 2.42 Å. From it, that site's other neighbours are 2 Ti at 3.68 and 4.38 Å. Of the host's atoms, these have drawn apart: S–Ti from 2.47 to 3.69 Å.", "Bader_charges_e": ["Te +0.69"], "one_electron_levels_in_the_gap_eV": {"HSE06": [], "r²SCAN+rVV10 with spin–orbit coupling": []}, "charge_correction_eV": 2.95, "nearest_atoms": ["Te 0.33 -0.30 4.61", "S -0.38 -1.46 2.65", "S 2.30 0.33 3.34", "Ti 1.44 -0.66 1.12", "Ti -2.25 -0.70 1.09", "S -0.34 3.21 2.80", "S 1.35 1.74 0.46", "S -2.02 1.74 0.44", "S -3.64 0.29 2.75", "S -0.36 -0.72 -0.50", "S 3.08 -1.46 2.72"], "next_states_found": [{"higher_by_eV": {"HSE06": 0.19}, "net_spin_μB": 0, "structure": "One Te lies 0.97 Å outwards from a site of S, with 3 S at 2.35, 2.72 and 2.74 Å and 2 Ti at 3.25 Å. Of the host's atoms, these have drawn apart: S–Ti from 2.47 to 3.46 Å and S–Ti from 2.47 to 3.47 Å."}, {"higher_by_eV": {"HSE06": 0.76}, "net_spin_μB": 0, "structure": "One S lies 0.08 Å inwards and 1.01 Å sideways from a site of S, with 1 Te at 2.31 Å and 2 Ti at 2.50 Å. One Te lies 2.23 Å outwards and 1.00 Å sideways from a site of S, with 1 S at 2.31 Å. From it, that site's other neighbours are 2 Ti at 4.35 Å. Those two sites are 2.03 Å apart, in one plane of atoms."}]}, {"charge": 1, "method": "HSE06", "net_spin_μB": 1, "structure": "One S lies 0.08 Å inwards and 1.01 Å sideways from a site of S, with 1 Te at 2.34 Å and 2 Ti at 2.48 Å. One Te lies 2.26 Å outwards and 1.01 Å sideways from a site of S, with 1 S at 2.34 Å. A site of S is empty, and around it Ti–Ti is 3.82 Å, against 3.40 Å in the perfect sheet. Those two sites are 2.02 Å apart, in one plane of atoms.", "largest_moments_μB": ["Te 0.81", "S 0.10"], "Bader_charges_e": ["S -0.89", "Te +0.37"], "one_electron_levels_in_the_gap_eV": {"HSE06": ["0.88: down, empty, 66% on Te, 17% on S, 17% on Ti"], "r²SCAN+rVV10 with spin–orbit coupling": ["0.42: empty"]}, "charge_correction_eV": 0.75, "nearest_atoms": ["S 0.00 0.00 2.68", "Te 0.00 0.00 5.02", "Ti -1.91 0.00 1.10", "Ti 1.91 0.00 1.10", "S 0.00 3.89 2.77", "S 0.00 -3.89 2.77", "S 0.00 0.00 -0.46", "S -1.70 2.47 0.41", "S 1.70 2.47 0.41", "S -1.70 -2.47 0.41", "S 1.70 -2.47 0.41", "S 3.37 1.01 2.73", "S -3.37 -1.01 2.73", "S -3.37 1.01 2.73", "S 3.37 -1.01 2.73"], "next_states_found": [{"higher_by_eV": {"HSE06": 0.29}, "net_spin_μB": 1, "structure": "One Te lies 1.79 Å outwards and 0.79 Å sideways from a site of S, with 2 S at 2.38 and 2.44 Å. From it, that site's other neighbours are 2 Ti at 3.67 and 4.30 Å. Of the host's atoms, these have drawn apart: S–Ti from 2.47 to 3.50 Å."}]}, {"charge": 0, "method": "HSE06", "net_spin_μB": 0, "structure": "One Te lies 0.58 Å outwards and 0.10 Å sideways from a site of S, with 1 S at 2.36 Å and 2 Ti at 2.88 Å.", "Bader_charges_e": ["Te +0.05"], "one_electron_levels_in_the_gap_eV": {"HSE06": [], "r²SCAN+rVV10 with spin–orbit coupling": []}, "nearest_atoms": ["Te 0.00 0.00 3.40", "S 0.00 -2.24 2.69", "Ti -1.73 -1.09 1.37", "Ti 1.73 -1.09 1.37", "S 0.00 2.89 2.76", "S -1.70 1.40 0.46", "S 1.70 1.40 0.46", "S 0.00 -1.07 -0.37", "S -3.48 -0.09 2.81", "S 3.48 -0.09 2.81"], "next_states_found": [{"higher_by_eV": {"HSE06": 0.8}, "net_spin_μB": 0, "structure": "One S lies 1.01 Å sideways from a site of S, with 1 Te at 2.34 Å and 2 Ti at 2.39 Å. One Te lies 2.31 Å outwards and 0.98 Å sideways from a site of S, with 1 S at 2.34 Å. A site of S is empty, and around it Ti–Ti is 3.59 Å, against 3.40 Å in the perfect sheet. Those two sites are 2.02 Å apart, in one plane of atoms."}]}], "lowest_neutral_shapes_of_the_search": [{"method": "r²SCAN+rVV10, roughly, in the small cell", "above_the_lowest_eV": 0.0, "net_spin_μB": 0, "structure": "One Te lies 0.57 Å outwards and 0.12 Å sideways from a site of S, with 1 S at 2.37 Å and 2 Ti at 2.89 and 2.91 Å."}, {"method": "r²SCAN+rVV10, roughly, in the small cell", "above_the_lowest_eV": 0.83, "net_spin_μB": 0, "structure": "One S lies 1.01 Å sideways from a site of S, with 1 Te at 2.33 Å and 2 Ti at 2.42 Å. One Te lies 2.30 Å outwards and 0.95 Å sideways from a site of S, with 1 S at 2.33 Å. A site of S is empty, and around it Ti–Ti is 3.62 Å, against 3.40 Å in the perfect sheet. Those two sites are 2.04 Å apart, in one plane of atoms."}, {"method": "r²SCAN+rVV10, roughly, in the small cell", "above_the_lowest_eV": 1.21, "net_spin_μB": 0, "structure": "One S lies 0.63 Å outwards and 1.33 Å sideways from a site of S, with 1 Ti at 2.39 Å and 1 Te at 2.41 Å. From it, that site's other neighbours are 1 S at 2.65 Å and 1 Ti at 4.01 Å. One Te lies 0.86 Å outwards and 0.37 Å sideways from a site of S, with 2 S at 2.42 Å and 2 Ti at 3.06 and 3.31 Å. Those two sites are 3.41 Å apart, in one plane of atoms."}], "run_times": ["r²SCAN+rVV10 single point in our DFT code (64 atoms): 19 s on 4 vCPUs (AMD EPYC).", "r²SCAN+rVV10 rough relaxations of the search, up to eight in turn, in our DFT code, 16 runs (64 atoms): 116 to 1,478 s each on 4 vCPUs (AMD EPYC 9755).", "relaxations with a learned potential, and not DFT (64 atoms): 5 s on one shared H100.", "r²SCAN+rVV10 single point in our DFT code, 5 runs (192 atoms): 58 to 243 s each on 16 vCPUs (AMD EPYC, AMD EPYC 9755, Intel Xeon 6975P-C).", "r²SCAN+rVV10 relaxation in our DFT code, 10 runs (192 atoms): 153 to 826 s each on 16 vCPUs (AMD EPYC 9755).", "HSE06 single point in our DFT code (192 atoms): 14 s on one H200.", "HSE06 relaxation in our DFT code, 9 runs (192 atoms): 14 to 56 s each on one H100.", "HSE06 search for a lower electronic state in our DFT code, 3 runs (192 atoms): 72 to 79 s each on one H100.", "r²SCAN+rVV10 search for a lower electronic state in our DFT code, 4 runs (192 atoms): 780 to 1,359 s each on 16 vCPUs (AMD EPYC 9755).", "screened hybrid single point in our DFT code (192 atoms): 42 s on one H200.", "screened hybrid single point with a search for a lower electronic state in our DFT code, 3 runs (192 atoms): 57 to 178 s each on one H100.", "rev-vdW-DF2 single point in our DFT code (192 atoms): 39 s on 16 vCPUs (AMD EPYC).", "rev-vdW-DF2 relaxation with a search for a lower electronic state in our DFT code, 3 runs (192 atoms): 233 to 806 s each on 16 vCPUs (AMD EPYC 9755).", "r²SCAN+rVV10 spin–orbit single point in our DFT code (192 atoms): 20 s on one H200.", "r²SCAN+rVV10 spin–orbit single point with a search for a lower electronic state in our DFT code, 3 runs (192 atoms): 26 to 47 s each on one H100."]}